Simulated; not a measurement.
{"formula": "MnSb2S4", "space_group": "C2/m", "property": "magnetic ground state among collinear orders", "method": {"name": "r²SCAN+rVV10", "program": "dft", "known_error": "On insulators without a U in our tests, it told rightly whether a magnet has a net moment or is an antiferromagnet in 124 of 135, missed measured ordered moments by 0.4 μB on average, and gave an order to 9 of 22 that really have none."}, "notes": ["The moments are spins alone, and a site's is that within a sphere whose radius is about 0.4 of its atom's shortest bond.", "A label such as Mn1 counts that element's sites, in the structure's order.", "The values with spin–orbit coupling rest on a further run, with no atom moved and the spins started along c. All the others leave it out.", "Without a U, the gap in r²SCAN+rVV10 of a compound with moments on an open d shell can be several times too narrow."], "caution": "Some of these results are doubtful; see the notes after them.", "values": {"magnetic_order": "antiferromagnetic", "kind_of_order_is_decided_in_this_method": true, "net_moment_μB_per_formula_unit": 0.0, "site_moments_μB": {"Mn1": [4.26, -4.26], "Mn2": [4.31, -4.31]}, "with_spin_orbit": {"sizes_of_spin_moments_μB": {"Mn": 4.28}}, "without_it_on_the_same_k_points": {"sizes_of_spin_moments_μB": {"Mn": 4.29}}, "list_of_orders": [{"order": "the ground state's order (spins opposed in all of the Mn1–Mn1 pairs at 3.80 Å, all of the Mn2–Mn2 pairs at 3.80 Å, half of the Mn1–Mn1 pairs at 6.57 Å and none of the Mn1–Mn2 pairs at 7.55 Å)", "energy_meV_per_magnetic_atom": -14.8}, {"order": "spins opposed in none of the Mn1–Mn1 pairs at 3.80 Å, all of the Mn2–Mn2 pairs at 3.80 Å, all of the Mn1–Mn1 pairs at 6.57 Å and half of the Mn1–Mn2 pairs at 7.55 Å", "energy_meV_per_magnetic_atom": -14.4}, {"order": "spins opposed in all of the Mn1–Mn1 pairs at 3.80 Å, none of the Mn2–Mn2 pairs at 3.80 Å, half of the Mn1–Mn1 pairs at 6.57 Å and half of the Mn1–Mn2 pairs at 7.55 Å", "energy_meV_per_magnetic_atom": -14.1}, {"order": "parallel spins", "energy_meV_per_magnetic_atom": 0}]}, "structure": {"cell": {"a": 12.557, "b": 3.802, "c": 15.074, "beta": 113.93}, "sites": [["Mn", "2a", 0, 0, 0], ["Mn", "2c", 0, 0, 0.5], ["Sb", "4i", 0.2313, 0, 0.3736], ["Sb", "4i", 0.3547, 0, 0.1305], ["S", "4i", 0.0069, 0, 0.1674], ["S", "4i", 0.1608, 0, 0.6724], ["S", "4i", 0.3442, 0, 0.9624], ["S", "4i", 0.3876, 0, 0.5411]], "relaxed_in": "r²SCAN+rVV10", "starting_structure": "a calculated one from the Materials Project"}, "ground_state": {"method": "r²SCAN+rVV10", "program": "dft", "energy_above_hull_meV_per_atom": 2}, "notes_on_the_results": {"notes": ["By their coarse meshes of k-points, the list's energies can be several meV off.", "Spins are opposed in all of the Mn1–Mn1 pairs at 3.80 Å and in all of the Mn2–Mn2 pairs at 3.80 Å. The spins form alternating (110) layers, 3.6 Å apart.", "This is the lowest state found from 12 collinear starts. The list's distances and energies, per Mn, are from rougher runs with fewer k-points, on the structure relaxed from parallel spins. With the two compared states relaxed and with the full k-points, this state lies 15.2 meV per Mn below parallel spins. The list leaves out further states, from −13.9 up.", "By our own fit to the orders' energies, the couplings compete. So a non-collinear order, which this search leaves out, may be lower."]}}